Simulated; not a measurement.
{"formula": "Ag12Ga6Sn", "space_group": "R-3", "property": "Bader charges", "method": {"name": "r²SCAN, with Bader's analysis of the density", "program": "our DFT code", "known_error": "In our tests on over 100 crystals, our DFT code's and VASP's mean charges of an element differed by 0.01 e in the median, and by about 0.3 e at most, in perchlorates, where our DFT code's match a calculation with all the electrons."}, "notes": ["A Bader charge is not an oxidation state: in a salt it's usually smaller, and in an alloy it also counts how the atoms share the space.", "Our own script averages the atoms' charges, and gives any maximum of the density on a bond between two like atoms of a non-metal or metalloid to those atoms.", "Electrons between the atoms, as in an electride, count as an atom's unless the density has a maximum there.", "The values leave out spin–orbit coupling.", "The remaining notes are on the crystal's structure and ground state.", "r²SCAN puts grey tin, the reference for Sn, about 0.1 eV per atom too far below white tin, the metal (against the real difference in Mehl et al., arXiv:2010.07168). So a metal's formation energy can be about 0.1 eV too high for each Sn atom, as our fit to measured intermetallics also finds, with a wide scatter. That changes its energy above the hull only where elemental Sn is a competing phase."], "structure": {"cell": {"a": 12.532, "c": 7.298}, "sites": [["Ag", "18f", 0.0116, 0.1398, 0.662], ["Ag", "18f", 0.0657, 0.5642, 0.6665], ["Ga", "18f", 0.0314, 0.2779, 0.3369], ["Sn", "3a", 0, 0, 0]], "relaxed_in": "r²SCAN", "starting_structure": "a calculated one from the Alexandria database"}, "values": {"mean_charges_e": {"Ag": -0.11, "Ga": 0.18, "Sn": 0.26}, "mean_basin_volumes_Å3": {"Ag": 17.8, "Ga": 16.2, "Sn": 20.1}}, "ground_state": {"method": "r²SCAN", "program": "our DFT code", "energy_above_hull_meV_per_atom": 59, "magnetic_order": "none"}, "run_times": {"this_property": ["Our DFT code, r²SCAN single point with Bader charges (19 atoms, 256 k-points): 34 s on 16 vCPUs (Intel Xeon)."]}}